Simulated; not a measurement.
{"property": "capture of carriers at a defect's level", "host": "α-quartz SiO₂", "formula": "SiO2", "space_group": "P3_221", "defect": "B on a site of Si next to B on a site of Si", "symbol": "B_Si–B_Si", "level": "(-1/-2)", "series": ["Capture at the levels of B_Si–B_Si in α-quartz SiO₂", "Capture at the (-1/-2) level of B_Si in α-quartz SiO₂, alone and with a neighbouring defect"], "method": "Every value is calculated by DFT, and not measured, in our plane-wave PAW DFT code. Each is under its method's name: the screened hybrid HSE06; DD-r²SCAN, which is r²SCAN with a share of 1/ε∞ = 0.417 of unscreened exact exchange; the middle-range hybrid HISS; or plain r²SCAN, whose gap is too narrow. The cell has 144 sites, on r²SCAN's lattice, with one mean-value k-point and smooth cutoffs centred on 510 eV (HSE06 and HISS) and 540 eV (DD-r²SCAN and r²SCAN). Each charge's start came from a search of many sites, shapes and spins in r²SCAN and HSE06, on an earlier build. HSE06 relaxed those starts. To find two states that a downhill path joins, one charge's structure is then given the other charge and relaxed. Each method relaxed both states at those spins, and followed each along the line through the minima, with closed shells kept unpolarised. Lower electronic states were searched for at both minima's structures, and not at the other points. The points take a looser SCF tolerance than the default, which moved a test's energy by under 0.2 meV. Where the carrier leaves its orbital on the defect, the difference of the two curves is extended as a straight line. Levels have Kumagai and Oba's correction (Phys. Rev. B 89, 195205), and count from that method's own band edges. The ions beyond the cell are added, as a second vibration that a point charge displaces, to the relaxation energies, Huang–Rhys factors, light, barriers and cross-sections. Cross-sections follow Alkauskas, Yan and Van de Walle (Phys. Rev. B 90, 075202), on each method's anharmonic curves. All take HSE06's electron–phonon coupling with the bands within 26 meV of the edge, uncorrected for the cell's charge, and a point charge's Sommerfeld factor at HSE06's harmonic mean mass. That analysis is by our own code. There is no spin–orbit coupling, dispersion term, vibrational entropy or narrowing of the gap by vibrations.", "lab_check": {"result": "This kind missed most of the marks that were set before it was compared with measurements. Only its levels passed. The figures are HSE06's, mostly for Si, Ge and GaN, and no gate oxide or silicon nitride was checked.", "levels": "Passed in HSE06 and DD-r²SCAN, and missed in the other two. 55 of 57 were found, and missed by 0.13 eV on average (10% of the gap), and by up to 0.67. DD-r²SCAN's missed by 0.13, HISS's by 0.18 and r²SCAN's by 0.28. Differences within a host missed by 0.14 eV, which is 90% of their mean size, though those over 0.2 eV had the right sign in 93% of pairs. The only three in oxides (Ga₂O₃ and ZnO) were all about 0.4 eV too shallow (34 to 71% of their depth). HSE06's gaps of GaN and AlN are 8% too narrow, and the other hybrids' 5 to 16% too wide. Oxides' gaps may be further off.", "relaxation_energies": "Missed. 20 were too large by 0.17 eV on average (53% of the measured mean), as an offset and not a factor, and the other hybrids' were larger still. In GaN about 0.07 eV of that comes from how the measured ones are defined. Changes within a host were good to 28%, and those over 0.1 eV had the right sign in 96% of pairs. Ten phonon energies were 37% too low, largely as they leave out the ions beyond the cell.", "light": "Missed. All 16 energies were too low, by 0.45 eV on average (17%; DD-r²SCAN's missed by 12% and HISS's by 11%) and by up to 1.3 in ZnO, though changes over 0.2 eV within a host all had the right sign. Ten widths in GaN were within 11% on average, but their order was unreliable.", "cross_sections": "Missed badly. 30 of 44 got a value. The 16 that release under three times their relaxation energy were off by a median factor of 10, and by up to 10⁵. The other 14 were off by a median factor of about 6,000, and by up to 10¹⁰ or more, nearly all too low, as were all 7 at attractive centres.", "barriers": "Missed. The cross-sections' own had a value for only 11, which missed by 0.02 eV on average, or as much as their size. Of the 16 classical barriers on the curves, 8 were under 0.1 eV, and the rest were 0.12 to 2.3 eV. So a high barrier or a small cross-section here doesn't show that the real capture is slow."}, "known_error": "A random sample, of 69 levels of 25 defects, was repeated in HSE06 in a cell about twice as large, at one k-point. In gaps over 2 eV the levels moved by 0.3% of the gap on average, the relaxation energies by 1.5% of their mean and the barriers by 5% of theirs. In narrower gaps those were 1.3%, 7% and 27%, the last mostly in a few cases. Cross-sections typically moved under twofold, but at worst by over 10⁵ (in Ge). By the later, fuller set of those repeats, about one in nine distances between the minima, and one in seven Huang–Rhys factors, moved by 10% or more. Searching 26 crossings in all coordinates changed their barriers by about 20% of their mean, and lowered 5 by over 0.1 eV. In a small cell, VASP's HSE06 repeated 172 sums of the two relaxation energies to 0.3% of their mean in the wider gaps, and to 0.5% in the narrower. In one more it ended in another electronic state, and was 55% higher. A barrier that rests on an extended curve is rough. Searching 61 defects again, with three times the random moves, found a lower state at 7 of their 183 stable charges (4%).", "definitions": "Q is the mass-weighted distance along the straight line from the higher charge's minimum (x = 0) to the lower's (x = 1). A charge's relaxation energy is its energy at the other's structure above its own minimum. Its phonon energy is from the cell's curvature along Q about that minimum, and its Huang–Rhys factor counts the phonons in its relaxation. A barrier on the curves is the least classical energy at which the two states meet, with the carrier at its band's edge. Tunnelling or a crossing off the line can make a real activation energy far lower, and a repulsive centre's field adds to it. Marcus's is (released − λ)²/4λ, for the mean relaxation energy λ, where the two are within twofold. A capture is inverted if it releases more than the final charge's relaxation energy. Light's energies are vertical ones, between the level and that band's edge. They're given where they lie in the gap and both charges keep the carrier on the defect, and don't show that it glows. A width is at half height, for a Gaussian. It takes one vibration along the line for all those in the cell, and so is narrower than they would give wherever soft and stiff ones both take part. A cross-section is for direct capture by many phonons alone, into one final structure, and is the coefficient over √(3kT/m), with the density-of-states mass. It leaves out capture through excited or hydrogen-like states, other vibrations, Auger capture and light, so a real one can be far larger. The carrier is taken to be in its band, though many oxides trap holes by themselves. A host's atom between the sites, with an empty site beside it, has sometimes just swung aside by about 1 Å, with its bonds whole. A small v is a vacancy.", "notes_with_values_in_HSE06_unless_they_name_another_method": ["Some of these results are doubtful; see the notes after them."], "band_gap_eV": {"HSE06": 7.82, "DD-r²SCAN": 10.58, "HISS": 8.97, "r²SCAN": 6.61}, "level_above_valence_band_eV": {"HSE06": 3.93, "DD-r²SCAN": 5.87, "HISS": 4.66, "r²SCAN": 3.09}, "distance_between_the_minima_u½Å": {"HSE06": 1.59, "DD-r²SCAN": 1.62, "HISS": 1.61, "r²SCAN": 1.62}, "longest_move_of_an_atom_Å": {"HSE06": 0.18, "DD-r²SCAN": 0.21, "HISS": 0.2, "r²SCAN": 0.16}, "part_of_each_relaxation_energy_from_ions_beyond_the_cell_eV": 0.33, "states": [{"charge": -1, "net_spin_μB": 1, "structure_in_HSE06": "One B lies on a 4-fold site of Si, with 4 O at 1.43 to 1.59 Å. One B lies on a 4-fold site of Si, with 4 O at 1.42 to 1.61 Å. Those two atoms are 3.02 Å apart.", "relaxation_energy_eV": {"HSE06": 1.42, "DD-r²SCAN": 1.8, "HISS": 1.71, "r²SCAN": 1.11}, "phonon_energy_meV": {"HSE06": 58, "DD-r²SCAN": 63, "HISS": 62, "r²SCAN": 51}, "Huang_Rhys_factor": {"HSE06": 21.0, "DD-r²SCAN": 26.0, "HISS": 25.0, "r²SCAN": 18.0}}, {"charge": -2, "net_spin_μB": 0, "structure_in_HSE06": "One B lies on a 4-fold site of Si, with 4 O at 1.41 to 1.51 Å. One B lies on a 4-fold site of Si, with 4 O at 1.41 to 1.52 Å. Those two atoms are 2.68 Å apart.", "relaxation_energy_eV": {"HSE06": 1.76, "DD-r²SCAN": 2.0, "HISS": 1.94, "r²SCAN": 1.55}, "phonon_energy_meV": {"HSE06": 76, "DD-r²SCAN": 83, "HISS": 81, "r²SCAN": 68}, "Huang_Rhys_factor": {"HSE06": 21.0, "DD-r²SCAN": 23.0, "HISS": 23.0, "r²SCAN": 21.0}}], "electron_capture": {"reaction": "B_Si–B_Si(-1) + e⁻ → B_Si–B_Si(-2)", "centre": "repulsive", "energy_released_eV": {"HSE06": 3.9, "DD-r²SCAN": 4.71, "HISS": 4.31, "r²SCAN": 3.52}, "Marcus's_barrier_eV": {"HSE06": 0.84, "DD-r²SCAN": 1.04, "HISS": 0.85, "r²SCAN": 0.91}, "emitted_light_eV": {"HSE06": 2.14, "DD-r²SCAN": 2.71, "HISS": 2.37, "r²SCAN": 1.98}, "its_width_at_0_K_eV": {"HSE06": 0.86, "DD-r²SCAN": 0.92, "HISS": 0.9, "r²SCAN": 0.81}, "absorbed_light_that_frees_the_carrier_eV": {"HSE06": 5.31, "DD-r²SCAN": 6.51, "HISS": 6.02, "r²SCAN": 4.63}, "doubts_on_the_cross_section": "A point charge overstates the repulsion of so heavy or weakly screened a carrier.", "direct_multiphonon_cross_section_at_300_K_cm²": {"HSE06": "under 1e-24", "DD-r²SCAN": "under 1e-24", "HISS": "under 1e-24", "r²SCAN": 1.4e-24}, "in_HSE06": {"coupling_eV_per_u½Å": 0.02, "coupling_taken_at": "B_Si–B_Si(-2)", "Sommerfeld_factor_at_300_K": 3.5e-05}}, "hole_capture": {"reaction": "B_Si–B_Si(-2) + h⁺ → B_Si–B_Si(-1)", "centre": "attractive", "energy_released_eV": {"HSE06": 3.93, "DD-r²SCAN": 5.87, "HISS": 4.66, "r²SCAN": 3.09}, "barrier_rests_on_an_extended_curve_in": "HSE06, DD-r²SCAN, HISS and r²SCAN", "barrier_on_the_curves_eV": {"DD-r²SCAN": "over 2.5"}, "Marcus's_barrier_eV": {"HSE06": 0.86, "DD-r²SCAN": 2.07, "HISS": 1.11, "r²SCAN": 0.58}, "emitted_light_eV": {"HSE06": 2.51, "DD-r²SCAN": 4.07, "HISS": 2.96, "r²SCAN": 1.98}, "its_width_at_0_K_eV": {"HSE06": 0.71, "DD-r²SCAN": 0.87, "HISS": 0.82, "r²SCAN": 0.61}, "absorbed_light_that_frees_the_carrier_eV": {"HSE06": 5.69, "DD-r²SCAN": 7.87, "HISS": 6.61, "r²SCAN": 4.63}, "doubts_on_the_cross_section": "An attractive centre often captures much faster through its hydrogen-like states.", "direct_multiphonon_cross_section_at_300_K_cm²": {"HSE06": 3.6e-22, "DD-r²SCAN": "under 1e-24", "HISS": 4.8e-23, "r²SCAN": 6.1e-20}, "in_HSE06": {"coupling_eV_per_u½Å": 0.033, "coupling_taken_at": "B_Si–B_Si(-1)", "Sommerfeld_factor_at_300_K": 130.0, "coefficient_at_300_K_cm³_per_s": 2e-15, "cross_section_cm²": {"150 K": 4.9e-22, "450 K": 6e-22}, "its_activation_energy_near_300_K_eV": 0.01}}, "agreement_between_methods": {"the_level_lies": {"in the gap's upper half": "HSE06, DD-r²SCAN and HISS", "in the gap's lower half": "r²SCAN"}, "the_lower_barrier_on_the_curves_is": {"the electron's": "HSE06, DD-r²SCAN, HISS and r²SCAN"}, "the_electron's_capture_is": {"inverted": "HSE06, DD-r²SCAN, HISS and r²SCAN"}, "the_hole's_capture_is": {"inverted": "HSE06, DD-r²SCAN, HISS and r²SCAN"}, "range_of_λ_among_the_hybrids_as_percent_of_its_mean": 18}, "atoms_in_HSE06": {"orbital_that_takes_the_carrier": "By Löwdin's projections at x = 0.5 and one k-point, which can make like atoms differ, it has 74% on O7 (mostly p), 8% on O4 (mostly p) and 5% on O6 (mostly p), and 0% on the half of the atoms that is furthest from the defect.", "bonds_and_near_distances_that_change_most_Å_from_-1_to_-2": ["O7–B2 1.610 → 1.415", "O7–B1 1.588 → 1.413", "O6–B2 1.442 → 1.517", "O4–B1 1.436 → 1.504", "O5–B1 1.441 → 1.508", "O2–B2 1.432 → 1.498"], "columns": "atom | place at x = 0, in Å from the defect's middle | move to x = 1, in Å | moments at x = 0 and 1, in μB | Bader charges likewise", "nearest_atoms": ["B1 | 0.70 -1.00 0.89 | -0.08 0.15 -0.06 | 0.02 0.00 | 2.46 2.46", "B2 | -0.70 1.00 -0.89 | 0.10 -0.07 0.13 | 0.02 0.00 | 2.46 2.46", "O1 | -1.51 -0.01 -1.46 | 0.01 -0.02 0.03 | 0.00 0.00 | -1.66 -1.65", "O2 | -1.50 1.95 -0.18 | 0.01 0.07 -0.08 | 0.03 0.00 | -1.64 -1.65", "O3 | 0.75 -1.96 -0.17 | -0.02 0.03 -0.02 | 0.01 0.00 | -1.65 -1.65", "O4 | -0.31 -1.30 1.88 | 0.04 -0.09 0.05 | 0.05 0.00 | -1.63 -1.65", "O5 | 1.98 -0.75 1.49 | -0.01 0.07 -0.03 | 0.01 0.00 | -1.65 -1.65", "O6 | 0.24 1.58 -1.82 | 0.02 -0.03 -0.02 | 0.03 0.00 | -1.64 -1.64", "O7 | 0.25 0.38 0.26 | -0.07 0.00 0.04 | 0.82 0.00 | -0.89 -1.64"]}, "curves_in_HSE06": {"columns": "x | Q in u½Å | the cell's energy in eV above its own minimum, of B_Si–B_Si(-1) | of B_Si–B_Si(-2). Brackets mark a point that the curve leaves out, as one charge's electrons are changing their state there or before it, and a dash one that wasn't obtained.", "points": ["-1.73 | -2.76 | 2.585 | 7.760", "-1.24 | -1.97 | 1.381 | 5.660", "-0.78 | -1.25 | 0.582 | 3.903", "-0.36 | -0.58 | 0.130 | 2.465", "0.00 | 0.00 | 0.000 | 1.427", "0.25 | 0.40 | 0.066 | 0.844", "0.50 | 0.80 | 0.269 | 0.395", "0.75 | 1.20 | 0.611 | 0.104", "1.00 | 1.59 | 1.083 | 0.000", "1.29 | 2.06 | 1.777 | 0.162", "1.82 | 2.90 | – | 1.425", "2.07 | 3.31 | – | 2.630"]}, "host_crystal": {"primitive_cell_Å": ["4.9192 0.0000 0.0000", "-2.4596 4.2602 0.0000", "0.0000 0.0000 5.4160"], "supercell_matrix": [[-2, 1, 0], [-2, -3, 0], [2, 1, 2]], "nearest_image_Å": 13, "means_over_directions_in_r²SCAN": {"optical_permittivity": 2.4, "static_permittivity": 4.5, "mean_longitudinal_optical_phonon_meV": 124}, "masses_of_one_band_and_valley_in_HSE06": {"electron": {"density_of_states": 0.49, "harmonic_mean": 0.49}, "hole": {"density_of_states": 4.2, "harmonic_mean": 3.0}}}, "notes_on_the_results": {"notes_with_values_in_HSE06_unless_they_name_another_method": ["In the search for starts this pair at -2 lay above its separated parts at every Fermi level, so there it isn't bound, and would last only while they can't move.", "A level that involves a strongly relaxed state can depend on the cell. "]}, "run_times": ["HSE06 relaxation and search for lower electronic states in our DFT code, 3 runs (144 atoms): 15 to 24 s each on one H100.", "HSE06 in our DFT code: both charges' relaxations, the points of both curves, and the searches for lower electronic states (144 atoms): 159 s on one H100.", "HSE06 relaxation of the perfect supercell, and band edges in the primitive cell, in our DFT code (144 atoms): 15 s on one H200.", "HSE06 electron–phonon couplings with the band edges in our DFT code (144 atoms): 121 s on one H100.", "DD-r²SCAN in our DFT code: both charges' relaxations, the points of both curves, and the searches for lower electronic states (144 atoms): 209 s on one H100.", "DD-r²SCAN relaxation of the perfect supercell, and band edges in the primitive cell, in our DFT code (144 atoms): 14 s on one H200.", "HISS in our DFT code: both charges' relaxations, the points of both curves, and the searches for lower electronic states (144 atoms): 165 s on one H100.", "HISS relaxation of the perfect supercell, and band edges in the primitive cell, in our DFT code (144 atoms): 24 s on one H200.", "r²SCAN in our DFT code: both charges' relaxations, the points of both curves, and the searches for lower electronic states (144 atoms): 612 s on 32 vCPUs (AMD EPYC 9755).", "r²SCAN relaxation of the perfect supercell, and band edges in the primitive cell, in our DFT code (144 atoms): 10 s on 32 vCPUs (AMD EPYC)."]}